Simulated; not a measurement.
{"reaction": "CrO2(NEt2)2 → CrO2(NEt2) + NEt2", "what": "Loss of NEt2 from bis(diethylamido)dioxochromium as a radical, in the gas", "ligands": {"NEt2": "diethylamido"}, "about": "Each species is calculated as one uncharged molecule in vacuum, in its lowest form found, whatever its form in a real solid, liquid or vapour. Molecules are chosen to fill series, and some have never been made.", "series": ["Loss of NEt2 from MO2(NEt2)2 as a radical, in the gas", "Loss of X from CrO2X2 as a radical, in the gas"], "method": {"program": "The DFT code, in Gaussian basis sets, with all electrons and scalar relativity (X2C).", "structures": "Shapes, conformers and spins were searched with the learned potential OrbMol-v2. The lowest few of each spin were then relaxed in PBE0-D3(BJ), which also gave the harmonic vibrations. That used x2c-TZVPPall on C and H, and the energies' basis on other atoms.", "energies": "Single points on those structures, each with a search for lower electronic states, in x2c-TZVPPall (quadruple zeta from K on) with added diffuse functions, and with no counterpoise correction. Open shells are unrestricted, and so is a singlet where that lowers it. Each species has the spin that is lowest in ωB97M-V, which is the main method. ωB97M(2) is a double hybrid. Its second-order term can fail badly for a partly filled d shell, above all in the first row.", "CCSD(T)": "On restricted Hartree–Fock orbitals, in x2c-TZVPPall, plus MP2's change on going to x2c-QZVPPall with added diffuse functions. Hf to Hg instead have cc-pwCVTZ-PP and cc-pwCVQZ-PP, with core potentials. The valence is correlated, with any shells just under it, and the rest is frozen. It isn't extrapolated to a complete basis.", "thermal_terms": "An ideal gas at 1 bar, of rigid rotors with PBE0-D3(BJ)'s unscaled harmonic vibrations. The entropy of modes under about 100 cm⁻¹ is damped by Grimme's formula. Only one conformer counts, so entropies and free energies of floppy molecules are rough. All the methods share these terms, and the spin–orbit shift.", "charges_and_bond_orders": "Intrinsic charges and spin populations come from the DFT code's own form of intrinsic atomic orbitals, and bond orders are Wiberg–Mayer indices in similar orbitals.", "spin_orbit_coupling": "Only degenerate radicals' first-order lowering is counted, from their PBE0 orbitals, or for a free atom from the DFT code's built-in PBE atom."}, "check_against_measurements": "This reaction counts as unchecked, as the check had too few cases like it. On 30 measured transition metals' bond enthalpies (nearly all to F, Cl or methyl, and none of them to Zr or Hf), ωB97M-V is off by a mean of 18 kJ/mol (4.8%), and passes the marks that were set beforehand.", "check_of_the_search": "Of 139 random reactions that were searched again, with 2.5 times the effort and other random starts, 0 of 263 species and 2 of 32 saddles came out over 4 kJ/mol lower. The largest fall in a barrier was 41 kJ/mol (13%). The reaction enthalpies moved by a mean of 0.1 kJ/mol (0.04%). That leaves out 1 whose repeat hadn't ended.", "doubts": ["Some of these results are doubtful; see the notes after them."], "products_less_reactants": {"enthalpy_at_298_K_kJ_per_mol": {"ωB97M-V": 208.0, "PBE0-D3(BJ)": 216.4, "r²SCAN-D4": 247.2, "ωB97M(2)": 289.4, "CCSD(T)": 254.6}, "agreement": "The 5 values agree on its sign. They span 81 kJ/mol, or 39% of ωB97M-V's.", "its_parts_kJ_per_mol": {"ωB97M-V electronic energy": 221.6, "spin–orbit shift": 0.0, "PBE0-D3(BJ) zero-point energy": -16.1, "heating to 298 K": 2.5}, "PBE0-D3(BJ)_entropy_at_298_K_J_per_mol_K": 214, "ωB97M-V_Gibbs_energy_at_1_bar_kJ_per_mol": {"298 K": 144, "500 K": 100, "700 K": 56}, "D3(BJ)_dispersion's_part_of_PBE0's_value_kJ_per_mol": 27.8}, "the_broken_bond_in_PBE0-D3(BJ)": {"ligand": "NEt2", "distances_Å": {"Cr–N": 1.798}, "bond_order": 0.93, "relaxed_force_constant_N_per_m": 379, "ligand's_intrinsic_charge_e": -0.14, "ligand's_Bader_charge_e": -0.27, "electronic_energy_to_part_the_unrelaxed_fragments_kJ_per_mol": 277, "their_relaxation_afterwards_kJ_per_mol": {"the rest": -32, "the ligand": -15}}, "ceilings_on_the_rate": {"method": "A rough ceiling, as no path was searched: the equilibrium constant, times the rate at which the two products would rejoin if every collision of hard spheres 5 Å across did so, and at most kT/h. A barrier to rejoining, a change of spin or the need to line up makes the real rate lower, perhaps by powers of ten. It's the forward rate alone, in the high-pressure limit, so a small molecule at a reactor's pressure can be far slower, and a surface far faster. The rates aren't checked against measurements, and an error of 10 kJ/mol changes one 8-fold at 300 °C. The methods share their entropies, whose error can be tenfold too, and isn't in the spread.", "200 °C": {"log10_of_the_rate_per_s": {"ωB97M-V": -1.9, "PBE0-D3(BJ)": -2.9, "r²SCAN-D4": -6.3, "ωB97M(2)": -10.9, "CCSD(T)": -7.1}, "spread_across_methods_in_powers_of_ten": 9.0, "in_ωB97M-V": {"set_by": "the products' parting", "ΔH_kJ_per_mol": 207, "log10_of_the_prefactor_of_exp(−ΔH/RT)_per_s": 20.9}}, "300 °C": {"log10_of_the_rate_per_s": {"ωB97M-V": 2.0, "PBE0-D3(BJ)": 1.3, "r²SCAN-D4": -1.5, "ωB97M(2)": -5.4, "CCSD(T)": -2.2}, "spread_across_methods_in_powers_of_ten": 7.4, "in_ωB97M-V": {"set_by": "the products' parting", "ΔH_kJ_per_mol": 206, "log10_of_the_prefactor_of_exp(−ΔH/RT)_per_s": 20.8}}, "400 °C": {"log10_of_the_rate_per_s": {"ωB97M-V": 4.8, "PBE0-D3(BJ)": 4.2, "r²SCAN-D4": 1.8, "ωB97M(2)": -1.5, "CCSD(T)": 1.2}, "spread_across_methods_in_powers_of_ten": 6.3, "in_ωB97M-V": {"set_by": "the products' parting", "ΔH_kJ_per_mol": 205, "log10_of_the_prefactor_of_exp(−ΔH/RT)_per_s": 20.7}}}, "species": [{"species": "CrO2(NEt2)2", "name": "bis(diethylamido)dioxochromium", "formula": "C8H20CrN2O2", "spin": "singlet", "starts_relaxed": {"by the learned potential": 52, "by DFT, until clearly higher": 2}, "in_PBE0-D3(BJ)": {"bonds_to_the_centre": [{"ligand": "O", "count": 2, "distances_Å": {"Cr–O": 1.563}, "bond_order": 1.74, "relaxed_force_constant_N_per_m": 808, "ligand's_intrinsic_charge_e": -0.55}, {"ligand": "NEt2", "count": 2, "distances_Å": {"Cr–N": 1.797}, "bond_order": 0.93, "relaxed_force_constant_N_per_m": 380, "ligand's_intrinsic_charge_e": -0.15}], "angles_degrees": {"N–Cr–N": [108], "N–Cr–O": [106, 110, 111], "O–Cr–O": [116]}, "centre's_charge_e": {"intrinsic": 1.39, "Bader": 2.06}, "dipole_moment_D": 4.1, "highest_filled_level_eV": -6.19, "orbital_gap_eV": 3.83, "zero_point_energy_kJ_per_mol": 750.9, "entropy_at_298_K_J_per_mol_K": 553, "strongest_harmonic_infrared_bands_[cm⁻¹,km/mol]": [[1045, 160], [1074, 110], [1106, 152], [3019, 109], [3128, 114]], "atoms_Å": "Cr 0.000 0.000 0.000; O -0.713 -0.110 1.386; O 0.093 1.434 -0.611; C -2.667 -2.372 -0.227; C -1.278 -2.336 -0.843; N -0.859 -1.000 -1.221; C -1.315 -0.538 -2.517; C -0.409 -0.979 -3.656; H -2.692 -1.759 0.675; H -3.416 -1.992 -0.923; H -2.940 -3.395 0.039; H -0.550 -2.747 -0.139; H -1.240 -2.977 -1.733; H -1.374 0.550 -2.496; H -2.331 -0.913 -2.687; H -0.304 -2.065 -3.687; H -0.819 -0.654 -4.614; H 0.585 -0.543 -3.544; C 2.798 -1.893 -1.588; C 2.619 -0.586 -0.831; N 1.639 -0.700 0.231; C 2.132 -1.236 1.486; C 2.775 -0.175 2.365; H 3.149 -2.688 -0.927; H 1.851 -2.210 -2.027; H 3.529 -1.774 -2.390; H 2.303 0.201 -1.520; H 3.577 -0.260 -0.408; H 2.856 -2.029 1.264; H 1.304 -1.702 2.021; H 2.038 0.580 2.642; H 3.599 0.323 1.850; H 3.170 -0.625 3.278"}}, {"species": "CrO2(NEt2)", "name": "(diethylamido)dioxochromium", "formula": "C4H10CrNO2", "spin": "doublet", "⟨S²⟩_in_ωB97M-V": 0.818, "starts_relaxed": {"by the learned potential": 32, "by DFT, until clearly higher": 3}, "in_PBE0-D3(BJ)": {"bonds_to_the_centre": [{"ligand": "O", "count": 2, "distances_Å": {"Cr–O": 1.57}, "bond_order": 1.74, "relaxed_force_constant_N_per_m": 787, "ligand's_intrinsic_charge_e": -0.61}, {"ligand": "NEt2", "count": 1, "distances_Å": {"Cr–N": 1.805}, "bond_order": 1.01, "relaxed_force_constant_N_per_m": 342, "ligand's_intrinsic_charge_e": -0.12}], "angles_degrees": {"N–Cr–O": [117, 122], "O–Cr–O": [121]}, "centre's_charge_e": {"intrinsic": 1.34, "Bader": 1.87}, "centre's_intrinsic_spin_population": 1.43, "dipole_moment_D": 5.52, "highest_filled_level_eV": -7.59, "orbital_gap_eV": 4.56, "zero_point_energy_kJ_per_mol": 382.3, "entropy_at_298_K_J_per_mol_K": 430, "strongest_harmonic_infrared_bands_[cm⁻¹,km/mol]": [[1050, 116], [1072, 296], [1156, 55], [3032, 41], [3141, 50]], "atoms_Å": "Cr 0.000 0.000 0.000; O -0.639 -0.992 -1.037; O -0.639 0.203 1.422; C 3.244 1.129 1.397; C 2.083 1.779 0.661; N 1.510 0.916 -0.373; C 2.298 0.907 -1.592; C 1.796 -0.013 -2.679; H 3.635 1.819 2.147; H 4.063 0.867 0.726; H 2.910 0.225 1.907; H 2.409 2.711 0.186; H 1.300 2.031 1.375; H 2.335 1.940 -1.962; H 3.329 0.642 -1.332; H 0.783 0.245 -2.988; H 2.453 0.067 -3.547; H 1.784 -1.052 -2.351"}}, {"species": "NEt2", "name": "diethylaminyl radical", "formula": "C4H10N", "smiles": "CC[N]CC", "spin": "doublet", "⟨S²⟩_in_ωB97M-V": 0.754}], "notes_on_the_results": {"doubts": ["ωB97M-V's reaction energy is 47 kJ/mol below CCSD(T)'s 268 (both electronic), so the main value is unsure.", "The reaction energy by ωB97M(2) lies 42 kJ/mol outside the range of ωB97M-V, PBE0-D3(BJ) and r²SCAN-D4. Either side may be wrong, as where one determinant describes a species badly."]}, "run_times": ["search over shapes, conformers and spins, with the learned potential OrbMol-v2, 3 runs (15 to 33 atoms): 29 to 658 s each on 4 vCPUs (AMD EPYC, Intel Xeon).", "PBE0-D3(BJ) relaxations and vibrations, in the DFT code (33 atoms): 757 s on 16 vCPUs (AMD EPYC).", "single points in four functionals, with PBE0's charges and bond orders, in the DFT code (33 atoms): 243 s on 16 vCPUs (AMD EPYC).", "PBE0-D3(BJ) relaxations and vibrations, in the DFT code (18 atoms): 816 s on 8 vCPUs (AMD EPYC).", "single points in four functionals, with PBE0's charges and bond orders, in the DFT code (18 atoms): 237 s on 8 vCPUs (AMD EPYC).", "PBE0-D3(BJ) relaxations and vibrations, in the DFT code (15 atoms): 48 s on 4 vCPUs (AMD EPYC).", "single points in four functionals, with PBE0's charges and bond orders, in the DFT code (15 atoms): 64 s on 4 vCPUs (AMD EPYC).", "CCSD(T) in a triple-zeta basis, and MP2 in a quadruple-zeta one, in the DFT code (33 atoms): 149 s on one H200.", "CCSD(T) in a triple-zeta basis, and MP2 in a quadruple-zeta one, in the DFT code, in which at least one calculation stopped for want of memory (18 atoms): 1,920 s on 16 vCPUs (Intel Xeon).", "CCSD(T) in a triple-zeta basis, and MP2 in a quadruple-zeta one, in the DFT code (18 atoms): 2,803 s on 32 vCPUs (AMD EPYC).", "CCSD(T) in a triple-zeta basis, and MP2 in a quadruple-zeta one, in the DFT code (15 atoms): 129 s on 16 vCPUs (AMD EPYC).", "PBE0-D3(BJ) single points of the two unrelaxed fragments, in the DFT code (18 atoms): 23 s on 8 vCPUs (AMD EPYC)."]}